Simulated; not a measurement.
{"formula": "Y2BiNpO8", "space_group": "Cmmm", "property": "orbital make-up of the electronic states", "method": {"name": "r²SCAN, with Löwdin's projections of the states", "program": "our DFT code", "known_error": "In our tests on 61 crystals, our DFT code and VASP agreed within 0.05 eV on a centre and 1 point on a share nine times in ten, but another choice of orbitals often changes a share by 10 to 60% of itself, and typically moves a centre by 0.1 eV, or by 0.3 for an early metal's d and 0.7 for a metal's p."}, "notes": ["Our DFT code projects the states on free atoms' orbitals, made orthogonal by Löwdin's method, and our own script averages over energy, so counts and shares are approximate.", "A shell's centre is the mean energy of the middle 80% of its filled states, over all its element's atoms, and its marks are the means around their 10% and 90% points. Its count includes its share of the bonds, so a formally empty shell has one too.", "What a shell has below the lowest energy that is counted, as in the 2s bands of N, O and F, is left out, so its count can be short.", "Energies are from the valence-band top, and states are counted down to −12 eV, or −17 for Bi 6s. A shell may have gaps between its marks, so its centre is a mean and needn't be a level. Weight in a distant band can pull a mark far out, and the centre too.", "In reality the 5f states of Np are much changed by spin–orbit coupling and by correlation, which are left out, so their figures are only a rough guide.", "The shares of the highest filled and the lowest empty state are means over any states that are degenerate with them. Those within 0.3 eV can differ, since a flatter band nearby can outweigh that state.", "The rest of the states lies in shells that aren't named, such as most elements' outer s, or in no orbital, as between the atoms. Most metals' empty p shells aren't projected on, so their neighbours' counts and shares take in part of that weight.", "The d shells of Y and Np are wide enough to take in part of the neighbours' states, so their weight in the filled states can be too high.", "These states are calculated without spin–orbit coupling, which would split Bi 6p.", "The remaining notes are on the crystal's structure and ground state.", "A partly filled 5f shell has several states in r²SCAN, and a calculation can end in one that is up to 0.1 eV per atom above the lowest, with another gap and another ranking of the magnetic orders.", "The ground state's moments on neptunium are the spins alone, without the orbital moments that spin–orbit coupling brings. The real moments on neptunium, and their order, may be quite different, or they may vanish.", "r²SCAN puts the filled 5f levels of neptunium too high and the empty ones too low, so the real gap may be much wider than r²SCAN's, as it was by 1.5 to 2 eV in our tests of three dioxides.", "r²SCAN can choose the wrong magnetic order, or give one to a crystal that really has none."], "structure": {"cell": {"a": 6.991, "b": 7.239, "c": 7.031}, "sites": [["Y", "4k", 0, 0, 0.251], ["Bi", "2b", 0.5, 0, 0], ["Np", "2c", 0.5, 0, 0.5], ["O", "4g", 0.1937, 0, 0], ["O", "4h", 0.2096, 0, 0.5], ["O", "8n", 0, 0.3142, 0.269]], "relaxed_in": "r²SCAN", "starting_structure": "a calculated one from the Alexandria database"}, "values": {"filled_shells": {"Y 4d": {"electrons_per_atom": 1.1, "centre_eV": -3.11, "lower_mark_eV": -4.6, "upper_mark_eV": -1.6}, "Bi 6s": {"electrons_per_atom": 1.5, "centre_eV": -8.32, "lower_mark_eV": -9.8, "upper_mark_eV": -0.4}, "Bi 6p": {"electrons_per_atom": 1.1, "centre_eV": -4.25, "lower_mark_eV": -4.9, "upper_mark_eV": -2.7}, "Np 6d": {"electrons_per_atom": 1.6, "centre_eV": -3.83, "lower_mark_eV": -4.8, "upper_mark_eV": -2.4}, "Np 5f": {"electrons_per_atom": 3.6, "centre_eV": -1.82, "lower_mark_eV": -3.4, "upper_mark_eV": -0.2}, "O 2p": {"electrons_per_atom": 4.8, "centre_eV": -2.59, "lower_mark_eV": -4.4, "upper_mark_eV": -1.3}}, "shares_within_0.3_eV_of_the_valence_band_top_percent": {"Np 5f": 55, "O 2p": 27, "Bi 6s": 12, "Y 4d": 2, "Np 6d": 1, "the rest": 3}, "shares_within_0.3_eV_of_the_conduction_band_bottom_percent": {"O 2p": 55, "Bi 6s": 22, "Np 5f": 11, "Y 4d": 4, "Np 6d": 2, "the rest": 5}, "shares_of_the_highest_filled_state_percent": {"O 2p": 57, "Bi 6s": 26, "Np 6d": 6, "Y 4d": 3, "Np 5f": 1, "Bi 6p": 1, "the rest": 5}, "shares_of_the_lowest_empty_state_percent": {"O 2p": 55, "Bi 6s": 23, "Y 4d": 6, "Np 6d": 4, "Np 5f": 4, "Bi 6p": 1, "the rest": 8}}, "ground_state": {"method": "r²SCAN", "program": "our DFT code", "energy_above_hull_meV_per_atom": 81, "magnetic_order": "antiferromagnetic"}, "run_times": {"this_property": ["Our DFT code, r²SCAN single point with density of states (24 atoms, 72 k-points, 528-point k-mesh for the density of states, spin-polarised): 3.3 min on 16 vCPUs (Intel Xeon)."]}}